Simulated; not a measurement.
{"formula": "MgIn2", "space_group": "Cmcm", "property": "electric field gradients and quadrupole couplings", "method": {"name": "r²SCAN", "program": "dft", "known_error": "In our tests on 74 crystals, 83 quadrupole couplings of various elements lay typically 10% from the measured ones, and within 25% four times in five, though small ones can be far off."}, "notes": ["The gradients are for atoms at rest. Vzz is the tensor's principal value of largest size. A coupling is the size of eQVzz/h, for the isotope's tabulated quadrupole moment Q (Stone, IAEA, INDC(NDS)-0833, 2021). A site's number counts its element's sites in the structure's order.", "Spin–orbit coupling is left out, which can move the gradients at and beside In. In our tests it moved some heavy elements' by next to nothing, and Bi's in Bi₂Se₃ by over half."], "caution": "Some of these results are doubtful; see the notes after them.", "structure": {"cell": {"a": 3.529, "b": 15.797, "c": 5.224}, "sites": [["Mg", "4c", 0, 0.1068, 0.25], ["In", "4c", 0, 0.4419, 0.25], ["In", "4c", 0, 0.7724, 0.25]], "relaxed_in": "r²SCAN", "starting_structure": "a calculated one from the Alexandria database"}, "values": {"sites": {"Mg": {"Vzz_1e21_V_per_m2": -0.27, "asymmetry": 0.85, "isotope": "25Mg", "quadrupole_coupling_size_MHz": 1.3, "highest_NQR_line_MHz": 0.352}, "In1": {"Vzz_1e21_V_per_m2": 3.67, "asymmetry": 0.06, "Vzz_axis": "along a", "isotope": "115In", "quadrupole_coupling_size_MHz": 68.6, "highest_NQR_line_MHz": 11.4}, "In2": {"Vzz_1e21_V_per_m2": 4.32, "asymmetry": 0.55, "Vzz_axis": "along a (towards a neighbouring In)", "isotope": "115In", "quadrupole_coupling_size_MHz": 80.6, "highest_NQR_line_MHz": 13.1}}}, "ground_state": {"method": "r²SCAN", "program": "dft", "energy_above_hull_meV_per_atom": 49, "magnetic_order": "none"}, "notes_on_the_results": {"notes": ["By Löwdin's projections, In1's p orbital along the axis of Vzz holds 0.73 electrons, and the two across it 0.82 each on average; In2's p orbital along the axis of Vzz holds 0.62 electrons, and the two across it 0.75 each on average. These counts move charge from anions to cations, so they compare only between sites with like neighbours, and to about 0.03 electron. In our tests an imbalance of under 0.2 electron followed the gradient poorly.", "At Mg, a coarser mesh of k-points may change the gradient by up to a quarter, or by 0.04 × 10²¹ V/m² where it is small.", "Where the asymmetry is near 1, Vzz's sign and axis say little.", "The remaining notes are on the crystal's structure and ground state.", "Another structure of this formula, one built by analogy with a form of MgAl₂, in space group I4_1/amd, lies 31 meV per atom below the crystal."]}, "run_times": {"this_property": ["r²SCAN single point with electric field gradients (6 atoms, 2,880 k-points): 10 s on 16 vCPUs (AMD EPYC).", "r²SCAN single point with electric field gradients (6 atoms, 1,296 k-points): 50 s on 4 vCPUs (Intel Xeon).", "r²SCAN single point (6 atoms, 630 k-points): 24 s on 4 vCPUs (Intel Xeon).", "Together these used 7.6 vCPU-minutes."]}}